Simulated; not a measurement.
{"formula": "Na5AuP2", "space_group": "P6_3/mmc", "property": "relaxed structure and formation energy", "method": {"name": "r²SCAN", "program": "dft", "known_error": "On compounds other than oxides and halides in our tests, it missed measured formation enthalpies by 0.06 eV per atom and volumes by 1.6% on average. Its competing phases and elements may have used any of our builds. Put on one zero, their energies agreed within 0.13 meV per atom in nine of ten, but about one magnetic run in fifty ended in another state."}, "notes": ["The values with spin–orbit coupling rest on a further run, with no atom moved. All the others leave it out.", "The hull is built from a list of measured and predicted phases of these elements, in the same method. Most of those were relaxed by a learned potential and then loosely by DFT, which in a few left the potential's cell as it was.", "In our tests the cohesive energies of 22 transition metals missed by 0.4 eV per atom on average, and a compound carries its elements' errors in proportion.", "A label such as Na1 counts that element's sites, in the structure's order.", "The formation energy is relative to bcc Na, fcc Au and black P (measured enthalpies usually start from red P or else from white P, which lies higher).", "Our list of phases has no other structure of this formula, so none was compared."], "caution": "Some of these results are doubtful; see the notes after them.", "values": {"formation_energy_eV_per_atom": -0.528, "energy_above_hull_meV_per_atom": 0, "cohesive_energy_eV_per_atom": 2.47, "band_gap_eV": 0.72, "gap_is_direct": false, "least_direct_gap_eV": 0.9, "density_g_per_cm3": 3.33, "volume_Å3_per_atom": 23.29, "magnetic_order": "none", "formation_energy_with_spin_orbit_eV_per_atom": -0.53, "band_gap_with_spin_orbit_eV": 0.63, "least_direct_gap_with_spin_orbit_eV": 0.88, "dimensions_of_bonding": 3, "is_polar": false, "nearest_neighbours_Å": {"Au–P": 2.36, "Na–P": 2.86, "Na–Au": 2.88}, "neighbours": {"Na1": "3 Au at 2.88 Å and 8 Na (2 at 3.45 and 6 at 3.48 Å)", "Na2": "3 P at 2.90 Å, 6 Na (3 at 3.24 and 3 at 3.48 Å) and 3 Au at 3.48 Å", "Na3": "4 P (1 at 2.86 and 3 at 3.08 Å) and 7 Na (3 at 3.24, 3 at 3.38 and 1 at 3.45 Å) [NaP₄ tetrahedron]", "Au": "2 P at 2.36 Å (180° apart) and 3 Na at 2.88 Å", "P": "1 Au at 2.36 Å and 7 Na (1 at 2.86, 3 at 2.90 and 3 at 3.08 Å) [PAuNa₇ cube]"}, "lowest_mixture_of_other_formulas": [{"formula": "Na3P", "space_group": "P6_3/mmc", "share_of_atoms": 0.5, "formation_energy_eV_per_atom": -0.469, "structure_is_from": "the Materials Project"}, {"formula": "Na2AuP", "space_group": "Cmcm", "share_of_atoms": 0.5, "formation_energy_eV_per_atom": -0.573, "structure_is_by_analogy": true}], "energy_above_that_mixture_meV_per_atom": -7}, "structure": {"cell": {"a": 4.98, "c": 17.349}, "sites": [["Na", "2c", "1/3", "2/3", 0.25], ["Na", "4e", 0, 0, 0.1374], ["Na", "4f", "1/3", "2/3", 0.051], ["Au", "2d", "1/3", "2/3", 0.75], ["P", "4f", "1/3", "2/3", 0.6139]], "relaxed_in": "r²SCAN", "before_relaxation": {"source": "a calculated one, made by putting other elements into a structure from the Materials Project or the Crystallography Open Database and relaxing it with the learned potential PET-OMat", "space_group": "P6_3/mmc", "cell": {"a": 5.044, "c": 17.467}, "sites": [["Na", "2c", "1/3", "2/3", 0.25], ["Na", "4e", 0, 0, 0.1366], ["Na", "4f", "1/3", "2/3", 0.0513], ["Au", "2d", "1/3", "2/3", 0.75], ["P", "4f", "1/3", "2/3", 0.6142]]}}, "notes_on_the_results": {"notes": ["A learned potential took the relaxation's first steps, and DFT finished it. Its relaxation looked for no distortion of lower symmetry, except any that an order of spins or orbitals brings. A separate calculation of its harmonic phonons, in the same method, gave an imaginary mode. That may mean that the crystal would distort at 0 K. These values are for the structure as given.", "Through its 3 P, Na2 shares edges with 3 Na, and corners with 12 Na (Na–P–Na 98 to 167°). Through its 4 P, Na3 shares edges with 6 Na, and corners with 12 Na (Na–P–Na 98 to 167°). That count leaves out Au.", "The relaxed crystal is itself among the listed phases, one built by analogy with a form of K₅AuP₂.", "No moments survive from a start with parallel spins.", "The band gap is indirect, from Γ to M. The least direct gap lies at M.", "At its size, the gap in r²SCAN is typically 20 to 40% too narrow, by our tests, and can be under half the real one."]}, "run_times": {"relaxation_and_ground_state": ["The learned potential PET-MAD, first guess at the structure, which DFT may not use (16 atoms): 10 s on 4 vCPUs (AMD EPYC).", "r²SCAN single point, 4 runs (16 atoms): from 5 s (50 k-points) to 9 s (256 k-points) on 4 vCPUs (AMD EPYC), summing to 30 s.", "r²SCAN relaxation (16 atoms, 72 k-points, 4 steps): 6 s on 16 vCPUs (AMD EPYC).", "r²SCAN single point with band energies (16 atoms, 98 k-points, bands at 56 k-points): 9 s on 16 vCPUs (AMD EPYC).", "r²SCAN single point with band energies, 2 runs (16 atoms, 98 k-points): 7 s (bands at 19 k-points) and 7 s (bands at 10 k-points) on 4 vCPUs (AMD EPYC).", "r²SCAN+SOC single point with band energies (16 atoms, 50 k-points, bands at 10 k-points): 12 s on 16 vCPUs (AMD EPYC).", "Together these used 11 vCPU-minutes."]}}